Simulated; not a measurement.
{"film": "amorphous In–Ga–Zn oxide (In:Ga:Zn = 4:1:1)", "defect": "one added H", "series": "Added H atoms in amorphous In–Ga–Zn oxide (In:Ga:Zn = 4:1:1), from site to site", "method": "Plane-wave PAW DFT in our DFT code, at the one k-point (¼, ¼, ¼) and at the film's own fixed lattice. r²SCAN found the structures, with the middle of a smooth cutoff at 330 eV in the searches and then at 540 eV. HSE06, DD-PBE0 and HISS are single points at those structures, at 510 eV. DD-PBE0 has 1/ε∞ = 0.257 of exact exchange, by the film's calculated ε∞, and HISS is a double range-separated hybrid. An even number of electrons was relaxed without spin, and then tested for a lower magnetic state in r²SCAN, but in the hybrids only at saddles with a narrow gap. \"HSE06, relaxed\" is no single point, but has each structure converged again in HSE06. At each charge DFT relaxed starting structures about the site, and for a full shell that stayed there a learned potential proposed more. The lowest form at the site was taken, which needn't be the lowest in the cell. Where hops were searched, it then settled, step by step, into any lower minimum that it reaches with its electrons kept, either over less than 0.2 eV or, if that minimum is no hop away, by a way no higher than its lowest hop. Values are for the settled form unless they say otherwise. H was searched throughout one sphere, of radius 3.5 Å about an O, so its forms lie at different places. At +1 it's a hydroxyl. At −1 it was searched as H⁻ on metal, and separately as a hydroxyl beside two electrons that metals trap within 4.2 Å of the H, and a level takes the lower of those in each method unless it says otherwise. That second search mostly began by drawing two metals together as the O between them made way. It had no learned potential, hops or settling, so how fast its form arises is unknown, and charge 0 wasn't started from it. A formation energy has the Fermi level at the conduction edge, counts O from ½O₂ and H from ½H₂ at rest, and has Kumagai and Oba's correction for a charge's images. A level (q/q′) is the Fermi level at which those charges tie. Levels are counted from the same method's conduction edge in the perfect cell, with its atoms at rest, so a negative one is in the gap and a positive one in the band. That edge is at Γ, from a 2×2×2 mesh. Electrons that spread over more than a quarter of the atoms are the band's, and give no value. Atoms' shares and charges, lengths and harmonic wavenumbers are r²SCAN's. A free energy adds the ideal gas and three modes for each atom that comes or goes, and no other change in the film's vibrations or edges. To see whether the glass itself had relaxed, each full shell's form was undone, with any missing O put back in the best of up to 25 holes. A form one hop away wasn't, and may include such a gain. It's the end of one of the lowest few hops, and others may end lower. In, Ga and Zn count as bonded to O within 2.65, 2.35 and 2.5 Å, and to H within 2.45, 2.2 and 2.25. A bond to O is broken or made if it passes that by 0.15 Å on both sides. Coordinates are in Å from the O, the vacant site, the H or the middle of two H.", "film's_making": "The film is modelled by 7 cubic, periodic and stoichiometric cells of 174 atoms, with no surface and no hydrogen of their own. A learned potential cooled each from a melt, at 10 K/ps from 1,900 to 700 K, at no pressure. 1 more of this film's cells was dropped for beginning to crystallise. r²SCAN relaxed the cells to zero pressure, though a cube keeps a shear stress of about 1 GPa, and aged them: it put a vacancy (neutral, and +2) or a proton at each O, or a hydride beside each metal atom, relaxed, undid that and relaxed again, and kept any form that was over 0.04 eV lower with no O–O or metal–metal bond. A wider search can still find lower ones. A sputtered or ALD film isn't made so, and its structure may differ.", "known_errors": "At 34 sites r²SCAN's search was repeated with twice the effort and another seed. Of their 60 forms, 49 kept their energy within 0.05 eV. Seven came out lower, by up to 0.4 eV (about 30% of r²SCAN's gap), and four higher, by up to 0.75. Forms in five compositions were relaxed again in cells eight times as large, in r²SCAN at the lower cutoff and with no new search. Some bare vacancies then gave their electrons to the band, and fell by 0.4 to 1.5 eV (30% of r²SCAN's gap or more), so the small cell can hold forms that a film wouldn't. They were all three neutral ones whose filled level lay within 0.3 eV of the conduction edge, three of 13 from there to 0.7, and seven of nine at +1 within 0.6, but none of 13 deeper forms. With electrons kept at the defect, 39 levels moved by 0.05 eV (root mean square; 4% of that gap), and 81 formation energies by 0.06, but 20 others, in which more than five atoms move over 0.5 Å, by 0.18 (15%). At the same structures, 16 r²SCAN levels differed in VASP by 0.04 eV, and 40 formation energies by 0.07 (root mean squares; 3 and 5% of the gap). From each method's conduction edge, 29 levels lay on average 0.57 eV higher in r²SCAN than in the RPA with G₀W₀'s edge, and 0.40 higher in HSE06 (19 and 14% of G₀W₀'s gap). DD-PBE0's and HISS's differed from the RPA's by 2 and 5% of it (root mean squares), though their gaps are 17% wider. Those tests were made before the hydroxyl was searched at −1. With about twice the starts its energy stayed within 0.05 eV at 17 of 24 sites, fell at six, by up to 0.3 eV (about 25% of r²SCAN's gap), and rose at one, by 0.4. A site then also starts from the whole cell's other minima, which lowered about one in eight, by a median of 0.3 eV and up to 1.2. Others may be missed by as much. In cells eight times as large, 20 forms with two electrons trapped beside one H were relaxed again too. Five of the nine whose filled level lay over r²SCAN's conduction edge or within 0.3 eV of it gave them to the band, but none of 11 deeper ones. With their electrons kept, their levels moved by 0.05 eV (root mean square; 3% of r²SCAN's gap). With the hydroxyl, 13 r²SCAN levels differed in VASP by 0.02 eV (2% of the gap), and 11 lay on average 0.57 eV over the RPA's, HSE06's 0.36 over, DD-PBE0's 0.04 under and HISS's 0.06 over (19, 12, 1 and 2% of G₀W₀'s gap). The correction for images puts its whole charge at the H, which by a model of two point charges lowers its level by about 0.02 eV.", "lab_check": "We found no measured thermodynamic level or formation energy of this defect in an amorphous film, so those and their trends with composition are unchecked. r²SCAN and HSE06 make H a shallow donor in crystalline ZnO, In₂O₃ and β-Ga₂O₃, as H or muonium is observed to be, while DD-PBE0 and HISS put its (+1/−1) level 0.3 eV under β-Ga₂O₃'s conduction edge. In dense amorphous InGaZnO₄ each method makes the lowest H⁺ stabler than the lowest H⁻ up to the conduction edge, in all eight cells, and in HSE06 no neutral atom was stable at any of 58 sites, as measured carriers and muons imply. A hydroxyl beside two trapped electrons, which was searched after that check, is stabler than the cell's lowest H⁺ at the edge in one of them in DD-PBE0 and HISS, and in none in r²SCAN or HSE06. With no bar set, H⁻'s filled level there (at the 50 or so sites where it stood out from the valence band) was on average 27% shallower in HSE06 than a measured state that grows with H but may be OH's, and 3 to 6% deeper in HISS and DD-PBE0. Five of hydrogen's harmonic wavenumbers in crystalline ZnO and In₂O₃ were 5.3% from measured ones in r²SCAN (root mean square, with the stretches' anharmonicity taken out), which just misses our bar of 5%. HSE06's gap of amorphous InGaZnO₄ is 21% under measured ones, and DD-PBE0's and HISS's are 8 to 9% over.", "cell": {"atoms": "In48 Ga12 Zn12 O102", "side_Å": 13.17, "film's_density_g/cm³": 6.37}, "site": "cell 5, site 157, an O that was chosen at random, apart from its cell's others", "cell's_gap_eV": {"r²SCAN": 1.22, "HSE06": 2.22, "DD-PBE0": 2.98, "HISS": 3.11, "HSE06, relaxed": 2.3}, "calculated_static_permittivity_in_the_correction": 14.0, "charges": [{"charge": "+1", "starting_structures": "57, of which 7 went to another place or bonding", "hydrogen_is": "a hydroxyl", "hydrogen": [{"nearest_O_Å": 0.98, "next_O_Å": 1.96, "between_those_O_Å": 2.91, "nearest_O's_metals": "Ga at 1.92 Å (5 O), In at 2.08 Å (5 O)", "Bader_charge_e": 0.62}], "from_the_chosen_site_Å": 3.45, "film's_change": {"furthest_move": "In by 1.85 Å", "move_over_0.5_Å": "1 In and 2 O", "bonds_broken": "4 In–O", "bonds_made": "3 In–O and 1 Ga–O"}, "atoms_within_3.5_Å_xyz": "H 0.00 0.00 0.00; O 0.69 0.69 0.01; O -1.23 -1.40 -0.62; Zn -0.95 -0.26 -2.11; O -1.47 1.30 1.55; Ga 2.21 0.48 -1.15; In 1.53 0.91 1.90; O 0.68 0.67 -2.56; O -1.94 1.56 -1.61; O 1.25 -1.33 2.44; O 3.22 0.49 0.60; In -0.18 2.66 -2.09; In -2.20 -0.44 2.55; In -3.05 1.58 0.18", "H's_wavenumbers_cm⁻¹": [3425, 1062, 730], "formation_energy_eV": {"r²SCAN": -1.09, "HSE06": -0.91, "DD-PBE0": -0.58, "HISS": -0.51, "HSE06, relaxed": -0.87}, "of_which_the_images'_correction_in_r²SCAN_eV": 0.06, "to_add_for_a_free_energy_eV": {"for its H, against 0.05 bar of H₂": {"100 °C": 0.44}}}, {"charge": "0", "searched_without": "any start from the hydroxyl beside trapped electrons, which with one electron may be a form too, and the lowest", "starting_structures": "2, of which 1 trapped their charge elsewhere in the film and 1 gave electrons to the conduction band", "no_form": "r²SCAN found none here, and the hybrids weren't tried."}, {"charge": "−1", "searched_as": "H⁻ on metal", "starting_structures": "45, of which 5 went to another place or bonding and 7 gave electrons to the conduction band", "hydrogen_is": "H on metal", "hydrogen": [{"nearest_O_Å": 2.693, "its_metals": "In at 1.85 Å (4 O), In at 2.09 Å (5 O)", "Bader_charge_e": -0.46}], "from_the_chosen_site_Å": 3.29, "film's_change": {"furthest_move": "O by 0.84 Å", "move_over_0.5_Å": "2 O", "bonds_broken": "2 In–O and 1 Ga–O", "bonds_made": "1 In–O"}, "atoms_within_3.5_Å_xyz": "H 0.00 0.00 0.00; In 1.27 -1.24 0.51; In -1.15 1.22 1.25; O 0.61 1.29 2.28; O 0.04 -2.72 -0.44; O -2.77 0.57 0.14; Zn -1.36 -2.08 -1.64; O 2.92 0.12 0.63; O -1.21 2.74 -0.44; O -1.86 -0.70 2.38; In -2.16 1.37 -1.76; O 1.75 2.45 -0.86; O -0.32 1.23 -3.01; O 1.01 -1.78 2.56; In 2.22 2.18 1.27; O 2.34 -0.54 -2.38", "H's_wavenumbers_cm⁻¹": [1395, 826, 639], "highest_filled_Kohn–Sham_level_with_over_8%_on_H,_where_near_or_over_the_valence_edge_eV": {"HSE06": -2.16, "DD-PBE0": -2.91, "HISS": -3.02, "HSE06, relaxed": -2.15}, "formation_energy_eV": {"r²SCAN": 0.83, "HSE06": 0.78, "DD-PBE0": 0.43, "HISS": 0.38, "HSE06, relaxed": 0.74}, "of_which_the_images'_correction_in_r²SCAN_eV": 0.1, "to_add_for_a_free_energy_eV": {"for its H, against 0.05 bar of H₂": {"100 °C": 0.29}}}, {"charge": "−1", "searched_as": "a hydroxyl beside two trapped electrons", "starting_structures": "95, of which 51 gave electrons to the conduction band, 9 went to another place or bonding and 1 trapped their charge elsewhere in the film", "hydrogen_is": "a hydroxyl", "hydrogen": [{"nearest_O_Å": 1.019, "next_O_Å": 1.58, "between_those_O_Å": 2.58, "nearest_O's_metals": "Ga at 1.94 Å (4 O), In at 2.20 Å (3 O), In at 2.32 Å (6 O)", "Bader_charge_e": 0.63}], "trapped_electrons": {"of_the_highest_filled_level": "In with 3 O has 25% (and gains 0.76 e), In with 4 O has 11% (and gains 0.34 e)", "closest_of_those_metals": "In–In at 2.77 Å, against 3.84 in the perfect film"}, "from_the_chosen_site_Å": 3.24, "film's_change": {"furthest_move": "In by 1.33 Å", "move_over_0.5_Å": "1 In and 3 O", "bonds_broken": "4 In–O and 1 Ga–O", "bonds_made": "2 In–O"}, "atoms_within_3.5_Å_xyz": "H 0.00 0.00 0.00; O 0.58 -0.78 -0.31; O -1.15 1.05 0.30; Ga -0.38 1.57 1.88; Ga -0.31 -2.47 -0.01; In -2.42 -0.13 -0.89; In 1.27 0.07 -2.36; O 2.00 1.50 -1.03; In 2.62 -0.98 0.49; O 0.14 0.15 2.89; O -1.19 0.07 -2.65; O -1.66 -2.15 -1.31; O -1.36 -2.45 1.48; O 1.51 -2.33 1.81; O 1.30 2.30 2.01", "H's_wavenumbers_cm⁻¹": [2667, 1182, 1062], "trapped_electrons'_Kohn–Sham_level_eV": {"r²SCAN": -0.46, "HSE06": -1.05, "DD-PBE0": -1.76, "HISS": -1.6}, "formation_energy_eV": {"r²SCAN": 0.92, "HSE06": 0.75, "DD-PBE0": 0.42, "HISS": 0.46}, "of_which_the_images'_correction_in_r²SCAN_eV": 0.06, "to_add_for_a_free_energy_eV": {"for its H, against 0.05 bar of H₂": {"100 °C": 0.42}}, "relaxed_at_+1,_in_r²SCAN_at_the_lower_cutoff": {"over_the_form_given_at_+1_eV": 0.64, "film's_furthest_atom_from_its_first_place_Å": 0.97}}], "level_(+1/−1)_from_the_conduction_edge_eV": {"r²SCAN": 0.96, "HSE06": 0.83, "DD-PBE0": 0.5, "HISS": 0.45, "HSE06, relaxed": 0.8}, "that_level_with_each_form_at_−1_eV": {"searched as H⁻ on metal": {"r²SCAN": 0.96, "HSE06": 0.84, "DD-PBE0": 0.51, "HISS": 0.45, "HSE06, relaxed": 0.8}, "searched as a hydroxyl beside two trapped electrons": {"r²SCAN": 1.0, "HSE06": 0.83, "DD-PBE0": 0.5, "HISS": 0.49}}, "stable_charge_at_the_conduction_edge,_before_any_hop": {"r²SCAN": "+1", "HSE06": "+1", "DD-PBE0": "+1", "HISS": "+1", "HSE06, relaxed": "+1"}, "those_methods_agree_on_it": true, "notes": ["At charge +1, the film doesn't go back once the defect is undone, but in r²SCAN stays 0.20 eV over where it began.", "In the second form at −1, relaxing in HSE06 led to another structure, with a move of 0.5 Å, so that has no value."], "note_on_the_runs": "A run of rough relaxations has up to four, with the time of all and the steps of the longest.", "run_times": ["rough r²SCAN relaxations of a search, in our DFT code, 32 runs (174 to 175 atoms): 53 to 544 s each on 8 vCPUs (AMD EPYC).", "relaxations with a learned potential, and not DFT, 2 runs (175 atoms): 4 to 6 s each on one shared H100.", "r²SCAN relaxation and single point, in our DFT code, 4 runs (174 to 175 atoms): 242 to 569 s each on 8 vCPUs (AMD EPYC, Intel Xeon).", "single points in HSE06, DD-PBE0, HISS, with the search for lower states, in our DFT code, 3 runs (174 to 175 atoms): 40 to 47 s each on one H200.", "HSE06 relaxation and single point, in our DFT code, 3 runs (174 to 175 atoms): 23 to 32 s each on one H200.", "r²SCAN force constants by finite differences, in our DFT code, 3 runs (175 atoms): 253 to 586 s each on 8 vCPUs (AMD EPYC, Intel Xeon).", "the molecule H₂ in each method, in our DFT code (2 atoms): 136 s on one H200.", "rough r²SCAN relaxations of a search, in our DFT code, 26 runs (174 to 175 atoms): 301 to 2,927 s each on 4 vCPUs (AMD EPYC, Intel Xeon).", "single points in HSE06, DD-PBE0, HISS, with the search for lower states, in our DFT code (175 atoms): 60 s on one H100.", "HSE06 relaxation and single point, in our DFT code (175 atoms): 43 s on one H100.", "r²SCAN relaxation and single point, in our DFT code (174 atoms): 18 s on one H200.", "single points in r²SCAN, HSE06, DD-PBE0, HISS, with the search for lower states, in our DFT code (174 atoms): 136 s on one H200.", "single points in HSE06, with the search for lower states, in our DFT code (174 atoms): 39 s on one H200."]}